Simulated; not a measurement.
{"formula": "Cs2BaNb2O7", "space_group": "C2/m", "property": "band gap", "method": {"name": "HSE06, without phonons or spin–orbit coupling, but for the values that name the coupling", "program": "dft", "known_error": "In our tests on 25 oxides of early transition metals to which it gave 2 to 4 eV, HSE06 missed the measured gap, mostly an edge of absorption, by 0.4 eV on average, and was usually too wide."}, "notes": ["Coordinates of k are in the reciprocal axes of the conventional cell."], "structure": {"cell": {"a": 5.794, "b": 5.781, "c": 12.295, "beta": 103.34}, "sites": [["Cs", "4i", 0.1928, 0, 0.3811], ["Ba", "2a", 0, 0, 0], ["Nb", "4i", 0.3927, 0, 0.8217], ["O", "2b", 0, 0.5, 0], ["O", "4i", 0.3402, 0, 0.6687], ["O", "8j", 0.1741, 0.2482, 0.834]], "relaxed_in": "r²SCAN", "starting_structure": "a calculated one from the Alexandria database"}, "values": {"band_gap_eV": 3.42, "gap_type": "indirect", "valence_top_at": "zone-boundary point k = (0, 1, 0)", "conduction_bottom_at": "Γ", "least_direct_gap_eV": 3.89, "least_direct_gap_at": "zone-boundary point k = (0, 0, 0.5)", "band_gap_with_spin_orbit_eV": 3.41}, "ground_state": {"method": "r²SCAN", "program": "dft", "energy_above_hull_meV_per_atom": 0, "band_gap_eV": 2.46, "magnetic_order": "none"}, "notes_on_the_results": {"notes": ["The gap with spin–orbit coupling is HSE06's, less the 0.01 eV that the coupling takes from the gap in r²SCAN on this structure."]}, "run_times": {"this_property": ["HSE06 single point with band energies (12 atoms, 48 k-points, bands at 3 k-points): 15 s on 16 vCPUs (AMD EPYC).", "r²SCAN+SOC single point with band energies (12 atoms, 48 k-points, with a search for the band edges over many further k-points): 14 s on 16 vCPUs (Intel Xeon).", "Together these used 7.7 vCPU-minutes.", "Of these, the runs added for a study of the band edges with spin–orbit coupling (methods run: r²SCAN+SOC) used 3.7 vCPU-minutes.", "A calculation may also rest on runs that weren't added for it."]}}